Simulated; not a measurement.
{"material": "amorphous Sn₆₂In₃₈ oxide", "family": "amorphous oxide semiconductors", "design": {"base": "In", "second": "Sn", "second_percent": 62, "third": null, "third_percent": 0, "fourth": null, "fourth_percent": 0}, "nominal_atomic_percent": {"In": 13.52, "O": 64.41, "Sn": 22.06}, "method": "The learned potential PET-MAD-S 1.6 cooled 6 melts of about 103 atoms (starting temperature 3400 to 3700 K) at 75 to 82 K/ps, with its pressure corrected to DFT's, to 45% of their starting temperature, and then to 300 K in a few ps. r²SCAN+rVV10 then relaxed each glass's atoms and volume at 0 K. Springs kept the hot anions from pairing. So fast a quench leaves more disorder than a real glass has, and the composition may really crystallise or unmix. VASP then calculated the cells in r²SCAN+rVV10 at one k-point, without spin. A cell counts as relaxed if no force is over 0.15 eV/Å. A learned potential proposes how the ions follow a strain or a field, and directions in which it slides are pinned. That can leave one cell's modulus a fifth too high. The moduli are Voigt's averages, an upper bound. Neighbours are counted within 1.32 times the cation's usual distance to its three nearest anions, and their means are over the cations. The mean bond length averages each kind of bond's median. The formation energy is from the elements' crystals and molecules, whose runs had their own cutoff and k-meshes, with no correction. The electrons' responses are plain r²SCAN's. ε∞ is from our DFT code, by perturbation theory on a 3×3×3 mesh, with the cells as VASP had relaxed them. The ions' part of κ is VASP's, with Born charges from a finite field at one k-point. The spectrum is VASP's, of independent electrons on a 3×3×3 mesh, with the empty bands raised by HSE06's shift. Tauc's line is fitted where α is 30,000 to 200,000 per cm, and no gap is given where it ends well below the cells' lowest transitions. The index is at 633 nm, from our DFT code's ε∞, with that spectrum's dispersion.", "check_against_measurements": {"summary": "Against measurements on dense films and bulk glasses of oxides and oxynitrides, this method's mean error, and its root-mean-square error in a change, were: density 1% low and 5% (45 cases); Young's modulus 18% low and 21% (29 cases); index 1% high and 3% (34 cases); dielectric constant κ 3% low and 37% (76 cases); Tauc gap 13% low and 23% (31 cases, and 1 with no value). Over amorphous materials of all sorts, they were 1% high and 2% for 50 bond lengths, and 1% high and 13% for 53 coordination numbers. No formation energy or thermal conductivity was compared. Those cases had ε∞ from VASP's finite field at one k-point, so the index and κ with our DFT code's ε∞ haven't been compared with measurements.", "properties": {"density": {"bar": "met", "least_change_taken_as_resolved": "12%"}, "Young's modulus": {"bar": "missed, with an error in a change of 21% (23% among films), against a bar of 11% and 64% for predicting no change", "least_change_taken_as_resolved": "26%"}, "refractive index": {"bar": "missed, with an error in a change of 4.1% among films, against a bar of 3.5% and 19% for predicting no change", "least_change_taken_as_resolved": "7%"}, "dielectric constant κ": {"bar": "missed, with an error in a change of 37% (45% among films), against a bar of 15% and 90% for predicting no change", "least_change_taken_as_resolved": "57%"}, "mean bond length": {"bar": "missed, with an error in a change of 2.7% among films, against a bar of 2% and 22% for predicting no change", "least_change_taken_as_resolved": "4%"}, "mean coordination number": {"bar": "missed, with an error in a change of 13% (15% among films), against a bar of 10% and 69% for predicting no change", "least_change_taken_as_resolved": "17%"}}}, "density_g_per_cm3": {"mean": 6.744, "standard_error": 0.045, "cells": 6}, "youngs_modulus_gpa": {"mean": 119.388, "standard_error": 6.111, "cells": 6}, "refractive_index": {"mean": 2.169, "standard_error": 0.012, "cells": 4}, "static_dielectric_constant": {"mean": 16.964, "standard_error": 1.284, "cells": 4}, "tauc_gap_ev": {"mean": 2.097, "standard_error": 0.067, "cells": 4}, "mean_coordination": {"mean": 5.859, "standard_error": 0.06, "cells": 6}, "mean_bond_length_angstrom": {"mean": 2.104, "standard_error": 0.002, "cells": 6}, "formation_energy_ev_per_atom": {"mean": -1.766, "standard_error": 0.004, "cells": 6}, "reuss_lower_bound_on_youngs_modulus_gpa": 97.734, "neighbours": {"In": {"O": {"number": 5.762, "median_distance_angstrom": 2.165}}, "O": {"In": {"number": 1.216, "median_distance_angstrom": 2.165}, "Sn": {"number": 2.023, "median_distance_angstrom": 2.068}}, "Sn": {"O": {"number": 5.919, "median_distance_angstrom": 2.068}}}, "spectrum": {"note": "Near and below the gap it includes the defect states that so fast a quench leaves.", "photon_energy_ev": [1.1, 1.6, 2.1, 2.6, 3.1, 3.6, 4.1, 4.6, 5.1], "epsilon_2": [0.0, 0.0, 0.026, 0.181, 0.435, 0.81, 1.09, 1.336, 1.527]}, "notes_on_the_results": {"remarks": ["HSE06's highest filled and lowest empty levels at Γ, which may be a defect's, lie 2.01, 1.88, 2.14, 1.86 eV apart in the cells. It puts the six levels on each side of the gap 1.10 eV further apart, on average, than r²SCAN does.", "Tauc's line is fitted to the cells' mean r²SCAN spectrum of independent electrons, raised by that much, where α is 30,000 to 200,000 cm⁻¹. α first reaches 10,000 cm⁻¹ at 2.60 eV and 100,000 cm⁻¹ at 4.15 eV.", "The cells' own indices are 2.169, 2.183, 2.137, 2.189, and those cells' mean density is 6.728 g/cm³.", "These cells' mean spectrum absorbs at the index's wavelength (α is about 1,000 cm⁻¹), so that figure is the real part."]}, "run_times": ["melt and quench on the learned potential PET-MAD-S 1.6, 3 runs (101 to 104 atoms): 3,300 to 8,078 s each on 16 vCPUs (AMD EPYC).", "melt and quench on the learned potential PET-MAD-S 1.6, 3 runs (101 to 104 atoms): 8,531 to 8,857 s each on 4 vCPUs (AMD EPYC).", "r²SCAN response to a field in our DFT code, 4 runs (101 to 104 atoms): 28 to 32 s each on one H100."]}